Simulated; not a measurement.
{"formula": "La2Ag2SnSi", "space_group": "P3m1", "property": "orbital make-up of the electronic states", "method": {"name": "r²SCAN, with Löwdin's projections of the states", "program": "our DFT code", "known_error": "In our tests on 61 crystals, our DFT code and VASP agreed within 0.05 eV on a centre and 1 point on a share nine times in ten, but another choice of orbitals often changes a share by 10 to 60% of itself, and typically moves a centre by 0.1 eV, or by 0.3 for an early metal's d and 0.7 for a metal's p."}, "notes": ["Our DFT code projects the states on free atoms' orbitals, made orthogonal by Löwdin's method, and our own script averages over energy, so counts and shares are approximate.", "A shell's centre is the mean energy of the middle 80% of its filled states, over all its element's atoms, and its marks are the means around their 10% and 90% points. Its count includes its share of the bonds, so a formally empty shell has one too.", "Energies are from the Fermi level, and states are counted down to −12 eV, or −17 for La 5d, Sn 5s, Sn 5p and Si 3p. A shell may have gaps between its marks, so its centre is a mean and needn't be a level. Weight in a distant band can pull a mark far out, and the centre too.", "Densities of states are of both spins, and are converged to about 5%, except beside narrow peaks and in dips. Those at the Fermi level are averaged over about 0.1 eV, so beside a steep edge they take in its tail.", "The rest of the states lies in shells that aren't named, such as most elements' outer s, or in no orbital, as between the atoms. Most metals' empty p shells aren't projected on, so their neighbours' counts and shares take in part of that weight.", "The d shell of La is wide enough to take in part of the neighbours' states, so its weight in the filled states and at the Fermi level can be too high.", "The f shell of La is empty in the free atom, so its count is mixed in from other states, and its weight in the filled states and at the Fermi level depends much on the projection.", "These states are calculated without spin–orbit coupling, which would split Sn 5p."], "structure": {"cell": {"a": 4.653, "c": 8.102}, "sites": [["La", "1a", 0, 0, 0], ["La", "1a", 0, 0, 0.4822], ["Ag", "1b", "1/3", "2/3", 0.2293], ["Ag", "1c", "2/3", "1/3", 0.7137], ["Sn", "1b", "1/3", "2/3", 0.7669], ["Si", "1c", "2/3", "1/3", 0.269]], "relaxed_in": "r²SCAN", "starting_structure": "a calculated one from the Open Quantum Materials Database"}, "values": {"filled_shells": {"La 5d": {"electrons_per_atom": 2.1, "centre_eV": -2.53, "lower_mark_eV": -6.9, "upper_mark_eV": -0.9}, "La 4f": {"electrons_per_atom": 0.2, "centre_eV": -1.82, "lower_mark_eV": -5.5, "upper_mark_eV": -0.6}, "Ag 4d": {"electrons_per_atom": 9.7, "centre_eV": -5.43, "lower_mark_eV": -5.9, "upper_mark_eV": -4.7}, "Sn 5s": {"electrons_per_atom": 1.4, "centre_eV": -7.67, "lower_mark_eV": -8.5, "upper_mark_eV": -3.8}, "Sn 5p": {"electrons_per_atom": 3.2, "centre_eV": -2.07, "lower_mark_eV": -5.1, "upper_mark_eV": -0.9}, "Si 3p": {"electrons_per_atom": 3.2, "centre_eV": -2.16, "lower_mark_eV": -5.0, "upper_mark_eV": -1.0}}, "states_at_the_fermi_level_per_eV_per_atom": 0.11, "mean_states_per_eV_per_atom_in_ranges_from_the_fermi_level": {"−1.5 to 0 eV": 0.55, "−0.3 to 0 eV": 0.054, "0 to 0.3 eV": 0.48, "0 to 1.5 eV": 0.72}, "shares_at_the_fermi_level_percent": {"La 5d": 62, "Sn 5p": 9, "Si 3p": 8, "Ag 4d": 6, "La 4f": 5, "the rest": 9}, "states_at_the_fermi_level_per_eV_per_atom_of_its_element": {"La 5d": 0.21, "La 4f": 0.016, "Ag 4d": 0.02, "Sn 5s": 0.002, "Sn 5p": 0.062, "Si 3p": 0.056}}, "ground_state": {"method": "r²SCAN", "program": "our DFT code", "energy_above_hull_meV_per_atom": 31, "magnetic_order": "none"}, "notes_on_the_results": {"notes": ["Within 1.5 eV of the Fermi level the density of states, per eV and atom and averaged over about 0.1 eV, is highest (1.85) at the upper end of that range. Within 1.5 eV of the Fermi level it is lowest (0.049) at −0.15 eV."]}, "run_times": {"this_property": ["Our DFT code, r²SCAN single point with density of states (6 atoms, 405 k-points, 2,048-point k-mesh for the density of states): 23 s on 16 vCPUs (AMD EPYC)."]}}